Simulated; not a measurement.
{"formula": "Ba2YInTe5", "space_group": "Cmc2_1", "property": "relaxed structure and ground state", "method": {"name": "r²SCAN+D3", "program": "dft", "in_general": "The crystal is relaxed with density functional theory in a plane-wave PAW code, using r²SCAN+D3, with spin. That is r²SCAN, a meta-GGA functional, with the D3(BJ) correction for dispersion forces. DFT starts from a learned potential's guess (PET-MAD or PET-OMat) where that lies near the starting structure, and from the starting structure too where the guess goes far. A few collinear magnetic orders are tried wherever a moment survives, and the relaxation keeps the starting symmetry unless such an order lowers it. All this is at 0 K, for perfectly ordered crystals, without zero-point energy, spin–orbit coupling or a Hubbard U. D3 adds an attraction between pairs of atoms, whose strength goes by their elements and their numbers of neighbours. It is used with Becke–Johnson damping and without its three-body term. D4 has one, but its pair terms differ too, since they depend on charges and have other fitted numbers. In the binding between layers, chains or molecules, that difference outweighed the triples in about half of 38 crystals that we compared. For some elements the pairs' strength can change abruptly with the number of neighbours, which put steps of up to 75 meV per atom in the energies of their measured crystals as we scaled the cells. Such steps turned up with Cr, Mn, Fe, Co, Ni, Ge, Mo, Tc, Ru, Pd, In, Sn, W, Re, Tl and Pb, though seldom with some of them.", "caveats": ["Spin–orbit coupling, which is left out, may narrow this gap. In our tests on 257 tellurides, pooled over methods from PBE and r²SCAN to hybrids and G₀W₀, it took 0.2 eV off the gap in the median, and up to 0.6."]}, "notes": ["The dispersion term of r²SCAN+D3 can change abruptly with an atom's number of neighbours. As we scaled measured crystals' cells, this put steps of up to 5 meV per atom in the energies of some with In. We didn't check this crystal or its elements' references for such a step. One could make its cell and energy wrong."], "values": {"volume_Å3_per_atom": 36.29, "density_g_per_cm3": 5.68, "formation_energy_eV_per_atom": -1.58, "band_gap_eV": 1.09, "least_direct_gap_eV": 1.09, "magnetic_order": "none"}, "structure": {"cell": {"a": 4.543, "b": 20.249, "c": 14.205}, "sites": [["Ba", "4a", 0, 0.1192, 0], ["Ba", "4a", 0, 0.1304, 0.366], ["Y", "4a", 0, 0.2087, 0.6637], ["In", "4a", 0, 0.4437, 0.2489], ["Te", "4a", 0, 0.0491, 0.6318], ["Te", "4a", 0, 0.2921, 0.0203], ["Te", "4a", 0, 0.3096, 0.3167], ["Te", "4a", 0, 0.356, 0.6807], ["Te", "4a", 0, 0.4958, 0.9205]], "relaxed_in": "r²SCAN+D3", "starting_structure": "a measured one from the Crystallography Open Database", "before_relaxation": {"space_group": "Cmc2_1", "cell": {"a": 4.514, "b": 20.087, "c": 14.093}, "sites": [["Ba", "4a", 0, 0.119, 0], ["Ba", "4a", 0, 0.1306, 0.3666], ["Y", "4a", 0, 0.2092, 0.6642], ["In", "4a", 0, 0.4444, 0.2483], ["Te", "4a", 0, 0.0492, 0.6314], ["Te", "4a", 0, 0.292, 0.0205], ["Te", "4a", 0, 0.31, 0.3173], ["Te", "4a", 0, 0.3569, 0.6813], ["Te", "4a", 0, 0.4957, 0.9205]]}}, "measured": ["Measured at 153 K: a = 4.514 Å, b = 20.087 Å and c = 14.093 Å (Yin et al., Inorganic Chemistry, 2012; COD 4330894). The relaxed volume is 2.3% larger. In the measured cell, the relaxed fractional coordinates put every atom within 0.02 Å of its measured place."], "notes_on_the_results": {"notes": ["Relaxed Ba₂YInTe₅: space group Cmc2_1, 18 atoms in the primitive cell, 36.29 Å³ per atom, 5.68 g/cm³", "Neighbours: Ba1 and Ba2 have 8 Te at 3.46 to 4.12 Å [more Te from 4.93 Å]. Y has 6 Te at 2.99 to 3.26 Å [YTe₆ octahedron, angles 84 to 96°]. In has 4 Te (1 at 2.73, 2 at 2.82 and 1 at 2.88 Å) [InTe₄, with angles of 97, 104, 107 and 120°]. Te1 has 2 In at 2.82 Å (107° apart), 1 Y at 3.26 Å and 2 Ba at 3.89 and 4.12 Å. Te2 has 2 Y at 3.05 Å (96° apart) and 3 Ba (1 at 3.51 and 2 at 3.53 Å). Te3 has 1 In at 2.88 Å, 2 Y at 3.17 Å and 3 Ba (1 at 3.70 and 2 at 3.74 Å). Te4 has 1 Y at 2.99 Å and 4 Ba (2 at 3.46 and 2 at 3.49 Å). Te5 has 1 In at 2.73 Å and 4 Ba (2 at 3.50 and 2 at 3.56 Å).", "Formation energy: −1.580 eV per atom, from bcc Ba (space group Im-3m), hcp Y (space group P6_3/mmc, ferromagnetic in r²SCAN+D3, unlike the real metal; the moments lower it by about 40 meV per atom), fcc In (space group Fm-3m, not its usual form) and trigonal Te (space group P3_121).", "Magnetism: no moments survive from a start with parallel spins.", "Band gap (r²SCAN+D3): 1.09 eV, direct, at Γ. Spin–orbit coupling, which is left out, may narrow this gap. In our tests on 257 tellurides, pooled over methods from PBE and r²SCAN to hybrids and G₀W₀, it took 0.2 eV off the gap in the median, and up to 0.6."]}, "run_times": {"this_calculation": ["r²SCAN+D3 single point (18 atoms, 20 k-points, spin-polarised): 70 s on 4 vCPUs (AMD EPYC).", "r²SCAN+D3 relaxation, 2 runs (18 atoms): 28 s (81 k-points, 4 steps) and 34 s (20 k-points, 7 steps) on 16 vCPUs (AMD EPYC).", "r²SCAN+D3 single point with band energies (18 atoms, 20 k-points, bands at 26 k-points): 18 s on 16 vCPUs (AMD EPYC).", "r²SCAN+D3 single point with band energies (18 atoms, 20 k-points, bands at 4 k-points): 24 s on 4 vCPUs (AMD EPYC).", "s-dftd3, D3 dispersion energies at several volumes (18 atoms): 1 s on 4 vCPUs (AMD EPYC).", "Together these used 28 vCPU-minutes."]}}